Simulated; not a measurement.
{"formula": "TiO2", "space_group": "P4_2/mnm", "property": "point defect", "of": {"defect": "Ce on Ti's site"}, "method": {"name": "HSE06 supercell at one k-point, with the atoms relaxed from where r²SCAN left them after a search in PBEsol, and corrected for its size", "program": "VASP 6.6.1, with our DFT code for the band gap and the permittivities, and pydefect 0.10.1 for the correction", "known_error": "Levels of a 4f shell weren't checked against measurement, but in r²SCAN Eu's lay 1.1 and 2.9 eV nearer the valence band, in two crystals, than an empirical model of spectra puts them; those tests had no relaxation in the hybrid. This method failed a later check on impurities of many sorts, though it would have passed without the cases in Ge. It missed 11 of 52 measured levels, and we allowed at most a fifth. With each missed one put at a band edge, it was off by 17% of the gap on average, and a guess of mid-gap by 24%. That leaves out 54 more, which it hadn't settled or hadn't been run for. Of the 33 in hosts other than Ge it missed 2, and was off by 9%, against that guess's 24%."}, "notes": ["Charges from +2 to −2 were calculated, in a supercell of 78 atoms whose images lie 9.7 Å apart. There, at one mean-value k-point, away from Γ, VASP relaxed 22 defect structures with PBEsol, and then, with r²SCAN, the best at each charge that the defect held. A relaxation stops, often at its first step in the second functional, once it is predicted to gain under 4 meV more in the first or 8 meV in the second, and that gain is counted. One that runs out of steps may have up to 50 meV left. The size correction (after Kumagai and Oba) uses a static permittivity of over 200.", "An electron that might trap itself beside it wasn't sought.", "The remaining notes are on the crystal's structure and ground state.", "A real form can lie above another if it is made at high pressure or temperature. DFT can also misrank two forms, as r²SCAN puts rutile above anatase, and hcp Co above bcc.", "The gap in r²SCAN is typically 20 to 30% too narrow, by our tests."], "caution": "Some of these results are doubtful; see the notes after them.", "structure": {"cell": {"a": 4.597, "c": 2.954}, "sites": [["Ti", "2a", 0, 0, 0], ["O", "4f", 0.3046, 0.3046, 0]], "relaxed_in": "r²SCAN", "starting_structure": "a measured one from the Crystallography Open Database"}, "values": {"stable_charges": null, "transition_levels": null}, "ground_state": {"method": "r²SCAN", "program": "our DFT code", "energy_above_hull_meV_per_atom": 14, "magnetic_order": "none"}, "notes_on_the_results": {"notes": ["VASP then relaxed the perfect cell and three of the defect's structures in HSE06, on the same lattice. The perfect cell's atoms moved by up to 0.01 Å, which gained 0.03 eV, and the defect's structures were given the same moves beforehand. The valence-band top is the perfect cell's highest level, moved by r²SCAN's step from its k-point to the true top. The gap of 3.40 eV is HSE06's by our DFT code on r²SCAN's structure, plus the 0.02 eV by which relaxing widened it at the cell's k-point.", "With r²SCAN, VASP also ran the states that are stable or nearly so in a larger supercell, of 192 atoms whose images lie 13.0 Å apart, but at a charge of +1, a carrier that was held in the first cell didn't stay localised there. So they all keep the first cell's energies, of which that state's is less sure than usual.", "Its levels in HSE06 aren't settled, since not every run finished soundly.", "Counting from the valence-band top, the study from r²SCAN's energies, in HSE06's gap of 3.38 eV on r²SCAN's structure, has (+2/0) unsettled at 0.08 eV.", "These further numbers aren't settled. By HSE06's own states, at +2 and 0, (+2/0) lies 0.34 eV above the valence-band top.", "This defect has settled charges or levels only in r²SCAN, so no other functional confirms them.", "Across a series of dopants on Ti's site in this crystal, r²SCAN, HSE06 and DD-RSH-CAM mostly agree on the trend of the levels that all three give as values. Among 10 dopants, 41 pairs of those levels have the same charges and lie at least 5% of the gap apart in some functional, and all three put 37 of these pairs in the same order. That leaves out any level that one of them doesn't settle, on which they may agree less. On whether a dopant can turn positive, negative, both or neither anywhere in the gap, they agree for 12 of the 13 whose stable charges all three give.", "The remaining notes are on the crystal's structure and ground state.", "The crystal lies 14 meV per atom above another structure of this formula, a measured one (COD 7206075) in space group I4_1/amd."]}, "run_times": {"this_property": ["Our DFT code, r²SCAN single point (6 atoms, 144 k-points): 5 s on 4 vCPUs (AMD EPYC).", "Our DFT code, HSE06 single point with band energies (6 atoms, 200 k-points, bands at 3 k-points): 17 s on 16 vCPUs (AMD EPYC).", "Our DFT code, r²SCAN single point with band energies (6 atoms, 490 k-points, bands at 4 k-points): 9 s on 4 vCPUs (Intel Xeon).", "Our DFT code, r²SCAN DFPT Γ-point phonons, permittivity and Born charges with their ground state (6 atoms, 216 k-points, further k-points of its own for the field's response): 23 s on 4 vCPUs (AMD EPYC).", "Our DFT code, r²SCAN DFPT Γ-point phonons with their ground state (6 atoms, 882 k-points): 14 s on 16 vCPUs (AMD EPYC).", "pydefect, finite-size charge corrections, 28 runs: 2 to 3 s each on 4 vCPUs, summing to 74 s.", "Its runs, timed or not, include those on the perfect crystal, and the semilocal search for the defect's structures."]}}